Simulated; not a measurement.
{"formula": "W2.5V2.5Si3", "space_group": "I4/mcm", "property": "random alloy", "of": {"alloy": "(W1-xVx)5Si3", "x": 0.5}, "method": {"name": "r²SCAN on a special quasirandom cell of 64 atoms, at 0 K and without the entropy of mixing", "program": "The DFT code, and icet 4.0 for the arrangement", "known_error": "We have no test on such alloys, and in our tests on eight alloys of two metals, the mixing energy missed the measured or fitted one by 17 meV per atom on average, and by 48 in Cu–Au."}, "notes": ["Neither end member was found to have moments, and the cell was calculated without spin.", "In so small a cell the nearest of the shared sites are filled in an ordered way, and not at random.", "W is spread evenly over 2 kinds of site, though real atoms may prefer one.", "The formation energy is relative to bcc W, bcc V and diamond Si."], "structure": {"cell": {"a": 9.486, "c": 4.825}, "sites": [[{"W": 0.5, "V": 0.5}, "4b", 0, 0.5, 0.25], [{"W": 0.5, "V": 0.5}, "16k", 0.075, 0.2246, 0], ["Si", "4a", 0, 0, 0.25], ["Si", "8h", 0.1673, 0.6673, 0]], "relaxed_in": "r²SCAN", "starting_structure": "one between the relaxed W5Si3 and V5Si3, both begun in the structure of W5Si3, which is a calculated one from the Materials Project"}, "values": {"mixing_energy_meV_per_atom": -40.8, "interaction_parameter_eV_per_shared_site": -0.261, "formation_energy_eV_per_atom": -0.431, "density_g_per_cm3": 10.27, "volume_Å3_per_atom": 13.57, "volume_above_vegards_law_percent": 0.2}, "ground_state": {"method": "r²SCAN", "program": "dft", "energy_above_hull_meV_per_atom": 16}, "notes_on_the_results": {"notes": ["Among measured and predicted phases the hull is of V5W5Si6 (Amm2), and lies 57 meV per atom below the end members in this structure, from which the mixing energy is taken.", "The mixing energy takes the end members on the cell's own k-points, and would be −40.7 meV per atom with them on their usual meshes. In our tests on small cells of metals, the k-points left errors of up to 4 meV per atom in the mixing energy.", "The structure is the supercell's average, in W5Si3's symmetry, and the atoms lie up to 0.09 Å from its sites. A learned potential took the relaxation's first steps, and DFT finished it.", "The crystal lies 16 meV per atom above another structure of this formula, one from Alexandria in space group Amm2. That structure has a formation energy of −0.447 eV per atom and 13.4 Å³ per atom, and is listed with 16 atoms in its primitive cell. On its own mesh of k-points, that structure's gap is zero in r²SCAN."]}, "run_times": {"this_property": ["r²SCAN single point, 5 runs (16 atoms): from 12 s (45 k-points, spin-polarised) to 18 s (160 k-points, light settings) on 4 vCPUs, summing to 76 s.", "r²SCAN relaxation, 2 runs (16 atoms, 4 steps): 20 s (160 k-points) and 30 s (375 k-points) on 4 vCPUs (Intel Xeon 6975P-C).", "r²SCAN single point with band energies (16 atoms, 192 k-points, bands at 129 k-points): 23 s on 4 vCPUs (AMD EPYC 9R45).", "r²SCAN single point with density of states (16 atoms, 81 k-points, 648-point k-mesh for the density of states): 31 s on 4 vCPUs (Intel Xeon Platinum 8259CL).", "r²SCAN+SOC single point with density of states (16 atoms, 81 k-points, 648-point k-mesh for the density of states): 45 s on 4 vCPUs (AMD EPYC 9R45).", "The learned potential PET-OMat, first guess at the structure, which DFT may not use (16 atoms): 12 s on 4 vCPUs (Intel Xeon).", "r²SCAN single point, 6 runs (16 atoms): from 8 s (160 k-points, light settings) to 29 s (160 k-points, spin-polarised, light settings) on 4 vCPUs (Intel Xeon), summing to 1.9 min.", "r²SCAN single point, 13 runs: from 7 s (16 atoms, 160 k-points, spin-polarised, light settings) to 5.0 min (64 atoms, 120 k-points) on 16 vCPUs, summing to 9.0 min.", "r²SCAN relaxation, 2 runs: 12 s (16 atoms, 180 k-points, 6 steps) and 4.9 min (64 atoms, 48 k-points, 5 steps) on 16 vCPUs (Intel Xeon).", "r²SCAN single point with band energies (16 atoms, 320 k-points, bands at 129 k-points): 17 s on 16 vCPUs (Intel Xeon).", "The learned potential PET-MAD, relaxations of the shaken end members, with the choice of their supercell (64 atoms): 43 s on 4 vCPUs (AMD EPYC).", "icet and the learned potential PET-MAD, search for a special quasirandom structure, and its relaxation to start DFT from (64 atoms): 40 s on 4 vCPUs (AMD EPYC).", "Together these used 4.3 vCPU-hours.", "Of these, the runs added for a random alloy's supercell (methods run: r²SCAN, a learned potential) used 4.2 vCPU-hours.", "A calculation may also rest on runs that weren't added for it.", "Its runs, timed or not, include those on its pure end members."]}}